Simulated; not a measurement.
{"formula": "Zr2Ni2Pd2InAl", "space_group": "P-4m2", "property": "Bader charges", "method": {"name": "r²SCAN, with Bader's analysis of the density", "program": "our DFT code", "known_error": "In our tests on over 100 crystals, our DFT code's and VASP's mean charges of an element differed by 0.01 e in the median, and by about 0.3 e at most, in perchlorates, where our DFT code's match a calculation with all the electrons."}, "notes": ["A Bader charge is not an oxidation state: in a salt it's usually smaller, and in an alloy it also counts how the atoms share the space.", "Our own script averages the atoms' charges, and gives any maximum of the density on a bond between two like atoms of a non-metal or metalloid to those atoms.", "Electrons between the atoms, as in an electride, count as an atom's unless the density has a maximum there."], "structure": {"cell": {"a": 4.477, "c": 6.406}, "sites": [["Zr", "1a", 0, 0, 0], ["Zr", "1c", 0.5, 0.5, 0.5], ["Ni", "2g", 0, 0.5, 0.2668], ["Pd", "2g", 0, 0.5, 0.7332], ["In", "1b", 0.5, 0.5, 0], ["Al", "1d", 0, 0, 0.5]], "relaxed_in": "r²SCAN", "starting_structure": "a calculated one from the Open Quantum Materials Database"}, "values": {"mean_charges_e": {"Zr": 1.63, "Ni": -0.88, "Pd": -1.41, "In": 0.08, "Al": 1.25}, "mean_basin_volumes_Å3": {"Zr": 13.3, "Ni": 16.4, "Pd": 20.7, "In": 18.1, "Al": 9.6}}, "ground_state": {"method": "r²SCAN", "program": "our DFT code", "energy_above_hull_meV_per_atom": 69, "magnetic_order": "none"}, "run_times": {"this_property": ["Our DFT code, r²SCAN single point with Bader charges (8 atoms, 720 k-points): 34 s on 4 vCPUs (Intel Xeon)."]}}